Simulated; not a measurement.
{"conductor": "MoSi2 (C11b)", "boundary": "Σ17 (530)[001] symmetric tilt boundary", "disorientation_deg": 28.1, "series": ["The resistance of grain boundaries in MoSi2 (C11b): symmetric tilt about [001]", "The resistance of the Σ17 (530)[001] symmetric tilt boundary in C11b conductors"], "method": "Landauer transmission at zero bias between two semi-infinite perfect crystals, from plane-wave PAW DFT in our DFT code, in r²SCAN, PBEsol and LAK (the meta-GGA of Lebeda, Aschebrock and Kümmel), all on one structure. The junction's potential comes from a slab of 372 atoms, with about 25 Å or more of each crystal, k-points that span 57 Å or more, Fermi–Dirac occupations at 300 K and no search for lower electronic states. Each crystal's potential comes from a bulk run of its own. The plane waves fade out smoothly around 450 eV in r²SCAN, 300 eV in PBEsol and 570 eV in LAK. The conductance per area, G, is averaged over the electrons' energies at 300 K, with the atoms at rest, and is summed over 925 inequivalent k-points in r²SCAN, which the program refined. With G₁ and G₂ the perfect crystals' ballistic conductances, the specific resistance is 1/G − (1/G₁ + 1/G₂)/2, a formula that takes the arriving electrons' directions to be randomised. 1 fΩ m² is 10⁻¹⁵ Ω m². In r²SCAN, PBEsol and LAK we left out the program's second self-consistent run, at 300 K and on refined k-points.", "structure_found_by": "The clean boundary is flat, ordered and at 0 K. 436 trials on interatomic potentials, ranked by the learned potential PET-MAD, proposed its forms, at the crystal's own composition. r²SCAN relaxed the best in a periodic bicrystal, whose boundaries are about 12 Å apart, and this is the lowest that ended soundly, or the simplest that ties with it. It was then set between two perfect crystals at r²SCAN's lattice, which were held at the offset of that bicrystal's grains, and r²SCAN relaxed the 18 Å between them again, in a slab with about 7 Å or more of each.", "tests": "On 15 ordered grain boundaries in 11 conductors, 25 Å of each crystal in the slab changed the resistance by at most 0.5%. Relaxing a region about 10 Å thicker around each of those boundaries changed its resistance by at most 2%. As a second code, SIESTA with TBtrans repeated 200 of our smaller ordered boundaries in PBEsol, on the same structures and by the same formula. Of those, 95 had a guest, and 183 were drawn at random. It gave no result on 2 more. Our DFT code's whole resistance differed from SIESTA's by a median 1.3%, and by at most 20%.", "lab_check": "We found no usable measurement of the resistance of a boundary or fault in such a compound. On elemental metals' clean boundaries this method missed its lab check, as in earlier studies, since real polycrystals resisted up to several times as much.", "doubts": ["Some of these results are doubtful; see the notes after them."], "results": {"r²SCAN": {"specific_resistance_fOhm_m2": 10.6, "conductance_per_fOhm_m2": 0.05122, "perfect_crystal's_ballistic_conductance_per_fOhm_m2": 0.113, "percent_of_channels_reflected": 54.5, "program's_estimate_of_the_k_sum's_error_in_the_conductance_percent": 0.6}, "PBEsol": {"specific_resistance_fOhm_m2": 9.42, "conductance_per_fOhm_m2": 0.05656, "perfect_crystal's_ballistic_conductance_per_fOhm_m2": 0.121, "percent_of_channels_reflected": 53.3, "program's_estimate_of_the_k_sum's_error_in_the_conductance_percent": 0.6}, "LAK": {"specific_resistance_fOhm_m2": 12.4, "conductance_per_fOhm_m2": 0.04535, "perfect_crystal's_ballistic_conductance_per_fOhm_m2": 0.104, "percent_of_channels_reflected": 56.2, "program's_estimate_of_the_k_sum's_error_in_the_conductance_percent": 0.7}}, "range_across_methods_as_percent_of_their_mean": 27.5, "resistivity_that_one_such_boundary_across_a_line_every_10_nm_would_add_uOhm_cm": {"r²SCAN": 106, "PBEsol": 94.2, "LAK": 124}, "copper_calculated_likewise": {"boundary": "Σ5 (210)[001] symmetric tilt boundary", "specific_resistance_fOhm_m2": {"r²SCAN": 0.142, "PBEsol": 0.14, "LAK": 0.146}, "this_boundary's_over_that": {"r²SCAN": 75, "PBEsol": 67, "LAK": 85}}, "the_boundary": {"about": "In r²SCAN, for the clean boundary in the periodic bicrystal. A bond joins unlike atoms within 3.28 Å. An atom is disturbed if its neighbours lie, as a root mean square, over a tenth of the shortest bond from their places in either grain.", "lattice_constants_A": [3.202, 3.202, 7.818], "energy_J_m2": 1.778, "excess_volume_A3_per_A2": 0.19, "repeat's_area_A2": 73.0, "the_boundary's_plane_is": "no mirror or glide plane", "disturbed_atoms_per_nm2": 41.1, "net_bonds_missing_per_nm2": 8.2, "shortest_distances_A": {"bicrystal": {"Mo–Mo": 2.97, "Mo–Si": 2.41, "Si–Si": 2.38}, "bulk": {"Mo–Mo": 3.2, "Mo–Si": 2.6, "Si–Si": 2.58}}}, "its_electrons": {"method": "r²SCAN", "percent_reflected_at_0.15_eV_below_the_Fermi_level_at_it_and_0.15_eV_above": [55, 55, 56], "least_and_most_Bader_charge_e": {"between_the_crystals": {"Mo": [-0.01, 0.32], "Si": [-0.17, 0.0]}, "in_the_lower_crystal": {"Mo": 0.16, "Si": -0.08}}}, "structure": {"repeat_in_the_plane_A": [[7.8181, 0.0, 0.0], [-3.9091, 9.3347, 0.0]], "lower_crystal": {"fills_the_heights_below_A": 3.351, "vectors_A": [[7.8181, 0.0, 0.0], [3.9091, 9.3347, 0.0], [3.9091, 2.1964, 0.5491]], "atoms_A": [["Mo", -1.004, 7.597, 6.371], ["Si", 1.617, 7.597, 6.371], ["Si", 4.193, 7.597, 6.371]]}, "atoms_between_A": [["Mo", -1.003, 5.947, 3.622], ["Si", 1.616, 5.946, 3.63], ["Si", 4.194, 5.946, 3.627], ["Mo", 2.905, 8.144, 4.169], ["Si", -2.292, 8.146, 4.172], ["Si", 0.287, 8.144, 4.173], ["Mo", 2.905, 1.005, 4.715], ["Si", 5.524, 1.008, 4.719], ["Si", 0.285, 1.007, 4.724], ["Mo", -1.006, 3.202, 5.267], ["Si", 1.617, 3.203, 5.273], ["Si", 4.192, 3.205, 5.279], ["Mo", 2.906, 5.398, 5.822], ["Si", 5.524, 5.396, 5.825], ["Si", 0.284, 5.392, 5.836], ["Mo", -1.004, 7.596, 6.358], ["Si", 4.193, 7.594, 6.362], ["Si", 1.62, 7.594, 6.374], ["Si", 4.196, 0.462, 6.911], ["Mo", 6.816, 0.464, 6.909], ["Si", 1.619, 0.458, 6.913], ["Mo", 2.904, 2.644, 7.46], ["Si", 0.291, 2.653, 7.468], ["Si", 5.523, 2.66, 7.472], ["Mo", -1.002, 4.846, 8.007], ["Si", 1.624, 4.838, 8.038], ["Si", 4.204, 4.842, 8.057], ["Si", 0.283, 7.036, 8.551], ["Si", -2.294, 7.033, 8.558], ["Mo", 2.902, 7.051, 8.558], ["Si", -3.625, 9.25, 9.083], ["Mo", -1.004, 9.215, 9.088], ["Si", 1.594, 9.237, 9.121], ["Mo", 6.804, 2.104, 9.638], ["Si", 4.189, 2.115, 9.673], ["Si", 1.623, 2.127, 9.701], ["Mo", 2.954, 4.284, 10.178], ["Si", 0.283, 4.228, 10.212], ["Si", 5.527, 4.233, 10.35], ["Si", 1.586, 6.364, 10.639], ["Mo", -1.017, 6.427, 10.72], ["Si", 4.234, 6.493, 10.726], ["Si", -2.341, 8.799, 11.22], ["Mo", 2.869, 8.777, 11.222], ["Si", 0.286, 8.849, 11.334], ["Si", 5.433, 1.667, 11.779], ["Si", 0.322, 1.557, 11.783], ["Mo", 2.891, 1.511, 11.815], ["Si", 2.243, 4.873, 12.672], ["Mo", 1.004, 7.133, 12.861], ["Si", 3.472, 7.142, 12.949], ["Si", -1.502, 7.231, 12.963], ["Mo", 4.906, 5.08, 12.993], ["Si", -0.243, 4.956, 13.032], ["Si", 3.585, 3.003, 13.653], ["Si", 6.256, 2.908, 13.692], ["Mo", 0.977, 2.866, 13.776], ["Si", 7.532, 0.564, 14.147], ["Si", 2.278, 0.582, 14.173], ["Mo", 4.971, 0.6, 14.198], ["Mo", -2.898, 7.747, 14.891], ["Si", 2.279, 7.778, 14.91], ["Si", -0.271, 7.803, 14.915], ["Si", 3.588, 5.548, 15.322], ["Si", -1.597, 5.555, 15.322], ["Mo", 0.966, 5.568, 15.451], ["Mo", 4.902, 3.382, 15.837], ["Si", 2.29, 3.386, 15.868], ["Si", -0.285, 3.372, 15.898], ["Si", 6.208, 1.19, 16.375], ["Si", 3.623, 1.188, 16.388], ["Mo", 1.021, 1.179, 16.446], ["Mo", 1.012, 8.353, 17.038], ["Si", -1.609, 8.336, 17.038], ["Si", 3.622, 8.342, 17.036], ["Mo", 4.906, 6.12, 17.551], ["Si", -0.285, 6.118, 17.542], ["Si", 2.292, 6.119, 17.554], ["Si", -1.62, 3.93, 18.082], ["Si", 3.619, 3.929, 18.082], ["Mo", 1.001, 3.916, 18.114], ["Mo", 4.914, 1.744, 18.626], ["Si", 2.293, 1.736, 18.62], ["Si", -0.286, 1.734, 18.627], ["Mo", -2.904, 8.873, 19.208], ["Si", 2.296, 8.881, 19.208], ["Si", -0.284, 8.882, 19.206], ["Mo", 1.004, 6.678, 19.749], ["Si", -1.615, 6.673, 19.74], ["Si", 3.623, 6.674, 19.742], ["Mo", 4.913, 4.479, 20.295], ["Si", 2.293, 4.478, 20.288], ["Si", -0.286, 4.478, 20.285], ["Mo", 1.004, 2.28, 20.844], ["Si", 6.202, 2.285, 20.833], ["Si", 3.624, 2.284, 20.831]], "upper_crystal": {"fills_the_heights_above_A": 21.114, "vectors_A": [[-7.8181, 0.0, 0.0], [-3.9091, -9.3347, 0.0], [-3.9091, -2.1964, 0.5491]], "atoms_A": [["Mo", 4.913, 1.737, 18.643], ["Si", 2.292, 1.737, 18.643], ["Si", -0.284, 1.737, 18.643]]}}, "notes_on_the_results": {"doubts": ["In r²SCAN, PBEsol and LAK: a crystal has few channels. "]}, "run_times": ["r²SCAN relaxation between two leads, in our DFT code (174 atoms): 155 s on 32 vCPUs (AMD EPYC).", "r²SCAN transmission in our DFT code (372 atoms): 782 s on one H100.", "PBEsol transmission in our DFT code (372 atoms): 648 s on one H100.", "LAK transmission in our DFT code (372 atoms): 924 s on one H100."]}